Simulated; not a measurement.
{"formula": "La2GeS5", "space_group": "P2_1/c", "property": "infrared spectrum", "method": {"name": "r²SCAN, from the harmonic vibrations at Γ and the Born charges", "program": "dft", "known_error": "In our tests of r²SCAN on 200 measured infrared and Raman lines of 41 crystals, half of the frequencies were within 1.6% and nine in ten within 7%, soft ones worst, but no intensity was compared with a measurement."}, "notes": ["By symmetry, the optical modes are 24Ag + 24Bg, seen in Raman spectra alone; and 23Au + 22Bu, seen in infrared spectra alone.", "Only a few kinds of bond are examined in naming a mode's motion, so it may also stretch others.", "The lines are at their harmonic, transverse frequencies. Stability away from Γ wasn't calculated. Intensities are areas, averaged over directions and for a mole of the formula as it's written. A relative one has the largest as 100, and is null where symmetry forbids the line. Brackets give the direction of the field that is absorbed. Only the main shares of the kinetic energy are given.", "The remaining notes are on the crystal's structure and ground state.", "The gap in r²SCAN is typically 20 to 30% too narrow, by our tests."], "caution": "Some of these results are doubtful; see the notes after them.", "values": {"infrared_active_lines": 45, "strongest_line_cm-1": 222, "its_intensity_km_per_mol": 341, "total_intensity_km_per_mol": 3594, "highest_polar_longitudinal_frequency_cm-1": 433, "lines": [{"frequency_cm-1": 51, "symmetry": "Au (∥ b)", "relative_intensity": 0, "raman_active": false, "kinetic_energy": "La 56%, S 24%, Ge 20%"}, {"frequency_cm-1": 57, "symmetry": "Au (∥ b)", "relative_intensity": 0, "raman_active": false, "kinetic_energy": "La 64%, S 24%"}, {"frequency_cm-1": 60, "symmetry": "Ag", "relative_intensity": null, "raman_active": true, "kinetic_energy": "La 81%"}, {"frequency_cm-1": 62, "symmetry": "Ag", "relative_intensity": null, "raman_active": true, "kinetic_energy": "La 62%, S 23%, Ge 15%"}, {"frequency_cm-1": 66, "symmetry": "Bu (⊥ b)", "relative_intensity": 7, "raman_active": false, "kinetic_energy": "La 76%"}, {"frequency_cm-1": 67, "symmetry": "Bg", "relative_intensity": null, "raman_active": true, "kinetic_energy": "La 74%"}, {"frequency_cm-1": 72, "symmetry": "Ag", "relative_intensity": null, "raman_active": true, "kinetic_energy": "La 66%, S 20%"}, {"frequency_cm-1": 73, "symmetry": "Bg", "relative_intensity": null, "raman_active": true, "kinetic_energy": "La 73%, S 16%"}, {"frequency_cm-1": 84, "symmetry": "Au (∥ b)", "relative_intensity": 0, "raman_active": false, "kinetic_energy": "La 81%"}, {"frequency_cm-1": 84, "symmetry": "Bu (⊥ b)", "relative_intensity": 2, "raman_active": false, "kinetic_energy": "La 83%"}, {"frequency_cm-1": 84, "symmetry": "Ag", "relative_intensity": null, "raman_active": true, "kinetic_energy": "La 76%"}, {"frequency_cm-1": 86, "symmetry": "Bg", "relative_intensity": null, "raman_active": true, "kinetic_energy": "La 73%"}, {"frequency_cm-1": 90, "symmetry": "Au (∥ b)", "relative_intensity": 3, "raman_active": false, "kinetic_energy": "La 84%"}, {"frequency_cm-1": 93, "symmetry": "Bu (⊥ b)", "relative_intensity": 5, "raman_active": false, "kinetic_energy": "La 85%"}, {"frequency_cm-1": 94, "symmetry": "Bg", "relative_intensity": null, "raman_active": true, "kinetic_energy": "La 76%"}, {"frequency_cm-1": 97, "symmetry": "Ag", "relative_intensity": null, "raman_active": true, "kinetic_energy": "La 56%, Ge 24%, S 20%"}, {"frequency_cm-1": 100, "symmetry": "Bg", "relative_intensity": null, "raman_active": true, "kinetic_energy": "La 58%, S 28%"}, {"frequency_cm-1": 103, "symmetry": "Ag", "relative_intensity": null, "raman_active": true, "kinetic_energy": "S 43%, La 37%, Ge 19%"}, {"frequency_cm-1": 103, "symmetry": "Au (∥ b)", "relative_intensity": 23, "raman_active": false, "kinetic_energy": "La 41%, S 37%, Ge 22%"}, {"frequency_cm-1": 104, "symmetry": "Bu (⊥ b)", "relative_intensity": 42, "raman_active": false, "kinetic_energy": "S 50%, La 39%"}, {"frequency_cm-1": 112, "symmetry": "Bg", "relative_intensity": null, "raman_active": true, "kinetic_energy": "S 42%, La 36%, Ge 22%"}, {"frequency_cm-1": 113, "symmetry": "Au (∥ b)", "relative_intensity": 0, "raman_active": false, "kinetic_energy": "S 42%, Ge 32%, La 26%"}, {"frequency_cm-1": 114, "symmetry": "Bu (⊥ b)", "relative_intensity": 9, "raman_active": false, "kinetic_energy": "S 38%, La 36%, Ge 26%"}, {"frequency_cm-1": 115, "symmetry": "Bg", "relative_intensity": null, "raman_active": true, "kinetic_energy": "La 53%, S 33%"}, {"frequency_cm-1": 118, "symmetry": "Ag", "relative_intensity": null, "raman_active": true, "kinetic_energy": "La 58%, S 26%, Ge 15%"}, {"frequency_cm-1": 120, "symmetry": "Bu (⊥ b)", "relative_intensity": 12, "raman_active": false, "kinetic_energy": "La 54%, Ge 25%, S 21%"}, {"frequency_cm-1": 123, "symmetry": "Ag", "relative_intensity": null, "raman_active": true, "kinetic_energy": "La 63%, S 22%"}, {"frequency_cm-1": 124, "symmetry": "Bg", "relative_intensity": null, "raman_active": true, "kinetic_energy": "Ge 39%, La 33%, S 29%"}, {"frequency_cm-1": 127, "symmetry": "Au (∥ b)", "relative_intensity": 2, "raman_active": false, "kinetic_energy": "La 73%, S 21%"}, {"frequency_cm-1": 134, "symmetry": "Au (∥ b)", "relative_intensity": 9, "raman_active": false, "kinetic_energy": "S 65%, La 27%"}, {"frequency_cm-1": 135, "symmetry": "Ag", "relative_intensity": null, "raman_active": true, "kinetic_energy": "La 37%, S 37%, Ge 26%"}, {"frequency_cm-1": 136, "symmetry": "Bg", "relative_intensity": null, "raman_active": true, "kinetic_energy": "La 50%, S 43%"}, {"frequency_cm-1": 138, "symmetry": "Bu (⊥ b)", "relative_intensity": 39, "raman_active": false, "kinetic_energy": "S 46%, La 37%, Ge 17%"}, {"frequency_cm-1": 148, "symmetry": "Au (∥ b)", "relative_intensity": 12, "raman_active": false, "kinetic_energy": "S 59%, La 26%, Ge 15%"}, {"frequency_cm-1": 149, "symmetry": "Bg", "relative_intensity": null, "raman_active": true, "kinetic_energy": "S 74%", "motion": "turns GeS₄ groups"}, {"frequency_cm-1": 150, "symmetry": "Bu (⊥ b)", "relative_intensity": 21, "raman_active": false, "kinetic_energy": "S 84%", "motion": "turns GeS₄ groups"}, {"frequency_cm-1": 151, "symmetry": "Ag", "relative_intensity": null, "raman_active": true, "kinetic_energy": "S 91%", "motion": "turns GeS₄ groups"}, {"frequency_cm-1": 155, "symmetry": "Ag", "relative_intensity": null, "raman_active": true, "kinetic_energy": "S 86%", "motion": "stretches La–S"}, {"frequency_cm-1": 157, "symmetry": "Bg", "relative_intensity": null, "raman_active": true, "kinetic_energy": "S 77%", "motion": "stretches La–S"}, {"frequency_cm-1": 161, "symmetry": "Ag", "relative_intensity": null, "raman_active": true, "kinetic_energy": "S 80%", "motion": "stretches La–S"}, {"frequency_cm-1": 164, "symmetry": "Bu (⊥ b)", "relative_intensity": 2, "raman_active": false, "kinetic_energy": "S 90%", "motion": "turns GeS₄ groups"}, {"frequency_cm-1": 168, "symmetry": "Bg", "relative_intensity": null, "raman_active": true, "kinetic_energy": "S 76%, La 19%", "motion": "stretches La–S"}, {"frequency_cm-1": 169, "symmetry": "Au (∥ b)", "relative_intensity": 1, "raman_active": false, "kinetic_energy": "S 77%", "motion": "stretches La–S"}, {"frequency_cm-1": 169, "symmetry": "Bu (⊥ b)", "relative_intensity": 38, "raman_active": false, "kinetic_energy": "S 69%, La 18%", "motion": "stretches La–S"}, {"frequency_cm-1": 175, "symmetry": "Au (∥ b)", "relative_intensity": 8, "raman_active": false, "kinetic_energy": "S 86%", "motion": "turns GeS₄ groups"}, {"frequency_cm-1": 179, "symmetry": "Bg", "relative_intensity": null, "raman_active": true, "kinetic_energy": "S 95%", "motion": "stretches La–S"}, {"frequency_cm-1": 181, "symmetry": "Bu (⊥ b)", "relative_intensity": 48, "raman_active": false, "kinetic_energy": "S 86%", "motion": "stretches La–S"}, {"frequency_cm-1": 181, "symmetry": "Au (∥ b)", "relative_intensity": 0, "raman_active": false, "kinetic_energy": "S 92%", "motion": "stretches La–S"}, {"frequency_cm-1": 185, "symmetry": "Ag", "relative_intensity": null, "raman_active": true, "kinetic_energy": "S 85%", "motion": "stretches La–S"}, {"frequency_cm-1": 193, "symmetry": "Bu (⊥ b)", "relative_intensity": 27, "raman_active": false, "kinetic_energy": "S 85%", "motion": "bends GeS₄ groups"}, {"frequency_cm-1": 195, "symmetry": "Ag", "relative_intensity": null, "raman_active": true, "kinetic_energy": "S 92%", "motion": "bends GeS₄ groups"}, {"frequency_cm-1": 201, "symmetry": "Bu (⊥ b)", "relative_intensity": 60, "raman_active": false, "kinetic_energy": "S 87%", "motion": "bends GeS₄ groups"}, {"frequency_cm-1": 202, "symmetry": "Au (∥ b)", "relative_intensity": 6, "raman_active": false, "kinetic_energy": "S 80%, Ge 17%", "motion": "bends GeS₄ groups"}, {"frequency_cm-1": 202, "symmetry": "Ag", "relative_intensity": null, "raman_active": true, "kinetic_energy": "S 86%", "motion": "bends GeS₄ groups"}, {"frequency_cm-1": 207, "symmetry": "Bg", "relative_intensity": null, "raman_active": true, "kinetic_energy": "S 92%", "motion": "bends GeS₄ groups"}, {"frequency_cm-1": 209, "symmetry": "Bu (⊥ b)", "relative_intensity": 27, "raman_active": false, "kinetic_energy": "S 92%", "motion": "bends GeS₄ groups"}, {"frequency_cm-1": 210, "symmetry": "Bg", "relative_intensity": null, "raman_active": true, "kinetic_energy": "S 94%", "motion": "bends GeS₄ groups"}, {"frequency_cm-1": 212, "symmetry": "Au (∥ b)", "relative_intensity": 58, "raman_active": false, "kinetic_energy": "S 85%", "motion": "bends GeS₄ groups"}, {"frequency_cm-1": 214, "symmetry": "Au (∥ b)", "relative_intensity": 2, "raman_active": false, "kinetic_energy": "S 83%", "motion": "bends GeS₄ groups"}, {"frequency_cm-1": 216, "symmetry": "Au (∥ b)", "relative_intensity": 59, "raman_active": false, "kinetic_energy": "S 88%", "motion": "stretches La–S"}, {"frequency_cm-1": 217, "symmetry": "Ag", "relative_intensity": null, "raman_active": true, "kinetic_energy": "S 95%", "motion": "stretches La–S"}, {"frequency_cm-1": 221, "symmetry": "Bg", "relative_intensity": null, "raman_active": true, "kinetic_energy": "S 90%", "motion": "stretches La–S"}, {"frequency_cm-1": 222, "symmetry": "Bu (⊥ b)", "relative_intensity": 100, "raman_active": false, "kinetic_energy": "S 79%", "motion": "bends GeS₄ groups"}, {"frequency_cm-1": 222, "symmetry": "Au (∥ b)", "relative_intensity": 62, "raman_active": false, "kinetic_energy": "S 91%", "motion": "bends GeS₄ groups"}, {"frequency_cm-1": 227, "symmetry": "Bu (⊥ b)", "relative_intensity": 22, "raman_active": false, "kinetic_energy": "S 86%", "motion": "bends GeS₄ groups"}, {"frequency_cm-1": 228, "symmetry": "Ag", "relative_intensity": null, "raman_active": true, "kinetic_energy": "S 91%", "motion": "stretches La–S"}, {"frequency_cm-1": 236, "symmetry": "Ag", "relative_intensity": null, "raman_active": true, "kinetic_energy": "S 90%", "motion": "bends GeS₄ groups"}, {"frequency_cm-1": 237, "symmetry": "Bg", "relative_intensity": null, "raman_active": true, "kinetic_energy": "S 87%", "motion": "bends GeS₄ groups"}, {"frequency_cm-1": 240, "symmetry": "Au (∥ b)", "relative_intensity": 34, "raman_active": false, "kinetic_energy": "S 88%", "motion": "bends GeS₄ groups"}, {"frequency_cm-1": 243, "symmetry": "Bg", "relative_intensity": null, "raman_active": true, "kinetic_energy": "S 88%", "motion": "stretches La–S"}, {"frequency_cm-1": 250, "symmetry": "Bu (⊥ b)", "relative_intensity": 2, "raman_active": false, "kinetic_energy": "S 94%", "motion": "bends GeS₄ groups"}, {"frequency_cm-1": 251, "symmetry": "Ag", "relative_intensity": null, "raman_active": true, "kinetic_energy": "S 90%", "motion": "bends GeS₄ groups"}, {"frequency_cm-1": 253, "symmetry": "Bg", "relative_intensity": null, "raman_active": true, "kinetic_energy": "S 94%", "motion": "bends GeS₄ groups"}, {"frequency_cm-1": 272, "symmetry": "Ag", "relative_intensity": null, "raman_active": true, "kinetic_energy": "S 87%", "motion": "stretches La–S"}, {"frequency_cm-1": 280, "symmetry": "Bu (⊥ b)", "relative_intensity": 26, "raman_active": false, "kinetic_energy": "S 92%", "motion": "stretches La–S"}, {"frequency_cm-1": 284, "symmetry": "Bg", "relative_intensity": null, "raman_active": true, "kinetic_energy": "S 94%", "motion": "stretches La–S"}, {"frequency_cm-1": 286, "symmetry": "Au (∥ b)", "relative_intensity": 37, "raman_active": false, "kinetic_energy": "S 97%", "motion": "stretches La–S"}, {"frequency_cm-1": 358, "symmetry": "Ag", "relative_intensity": null, "raman_active": true, "kinetic_energy": "S 74%, Ge 25%", "motion": "stretches Ge–S antisymmetrically"}, {"frequency_cm-1": 358, "symmetry": "Au (∥ b)", "relative_intensity": 16, "raman_active": false, "kinetic_energy": "S 77%, Ge 22%", "motion": "stretches Ge–S antisymmetrically"}, {"frequency_cm-1": 359, "symmetry": "Bg", "relative_intensity": null, "raman_active": true, "kinetic_energy": "S 73%, Ge 27%", "motion": "stretches Ge–S antisymmetrically"}, {"frequency_cm-1": 360, "symmetry": "Bu (⊥ b)", "relative_intensity": 66, "raman_active": false, "kinetic_energy": "S 73%, Ge 25%", "motion": "stretches Ge–S antisymmetrically"}, {"frequency_cm-1": 364, "symmetry": "Ag", "relative_intensity": null, "raman_active": true, "kinetic_energy": "S 94%", "motion": "stretches Ge–S"}, {"frequency_cm-1": 366, "symmetry": "Au (∥ b)", "relative_intensity": 1, "raman_active": false, "kinetic_energy": "S 92%", "motion": "stretches Ge–S"}, {"frequency_cm-1": 367, "symmetry": "Bg", "relative_intensity": null, "raman_active": true, "kinetic_energy": "S 95%", "motion": "stretches Ge–S"}, {"frequency_cm-1": 367, "symmetry": "Bu (⊥ b)", "relative_intensity": 0, "raman_active": false, "kinetic_energy": "S 97%", "motion": "stretches Ge–S symmetrically"}, {"frequency_cm-1": 395, "symmetry": "Bg", "relative_intensity": null, "raman_active": true, "kinetic_energy": "S 70%, Ge 30%", "motion": "stretches Ge–S antisymmetrically"}, {"frequency_cm-1": 396, "symmetry": "Bu (⊥ b)", "relative_intensity": 93, "raman_active": false, "kinetic_energy": "S 69%, Ge 31%", "motion": "stretches Ge–S antisymmetrically"}, {"frequency_cm-1": 399, "symmetry": "Au (∥ b)", "relative_intensity": 0, "raman_active": false, "kinetic_energy": "S 71%, Ge 29%", "motion": "stretches Ge–S antisymmetrically"}, {"frequency_cm-1": 401, "symmetry": "Ag", "relative_intensity": null, "raman_active": true, "kinetic_energy": "S 69%, Ge 31%", "motion": "stretches Ge–S antisymmetrically"}, {"frequency_cm-1": 415, "symmetry": "Au (∥ b)", "relative_intensity": 59, "raman_active": false, "kinetic_energy": "S 69%, Ge 31%", "motion": "stretches Ge–S antisymmetrically"}, {"frequency_cm-1": 422, "symmetry": "Ag", "relative_intensity": null, "raman_active": true, "kinetic_energy": "S 72%, Ge 28%", "motion": "stretches Ge–S antisymmetrically"}, {"frequency_cm-1": 430, "symmetry": "Bu (⊥ b)", "relative_intensity": 13, "raman_active": false, "kinetic_energy": "S 68%, Ge 31%", "motion": "stretches Ge–S antisymmetrically"}, {"frequency_cm-1": 431, "symmetry": "Bg", "relative_intensity": null, "raman_active": true, "kinetic_energy": "S 70%, Ge 29%", "motion": "stretches Ge–S antisymmetrically"}]}, "structure": {"cell": {"a": 7.697, "b": 12.791, "c": 7.961, "beta": 101.33}, "sites": [["La", "4e", 0.1594, 0.1667, 0.1333], ["La", "4e", 0.2394, 0.5933, 0.0423], ["Ge", "4e", 0.338, 0.6166, 0.5921], ["S", "4e", 0.1297, 0.7054, 0.6966], ["S", "4e", 0.1365, 0.1206, 0.4979], ["S", "4e", 0.1713, 0.5272, 0.3823], ["S", "4e", 0.4198, 0.0068, 0.2827], ["S", "4e", 0.4641, 0.2319, 0.9511]], "relaxed_in": "r²SCAN", "starting_structure": "a measured one from the Crystallography Open Database"}, "ground_state": {"method": "r²SCAN", "program": "dft", "energy_above_hull_meV_per_atom": 0, "magnetic_order": "none"}, "notes_on_the_results": {"notes": ["The second strongest line, at 396 cm⁻¹, is 93% as strong as the strongest, so a small error could make them change places.", "The Born charges, as means over directions and each element's atoms, are 4.21 for La, 2.90 for Ge and −2.26 for S. A line's dipole needn't follow from the mean Born charges, since their principal values run from −3.60 to −1.39 for S.", "The remaining notes are on the crystal's structure and ground state.", "Learned potentials relaxed some other structures of this formula and put them higher, and DFT didn't calculate them, so one may still be lower."]}, "run_times": {"this_property": ["r²SCAN DFPT Γ-point phonons, permittivity and Born charges with their ground state (32 atoms, 24 k-points, further k-points of its own for the field's response): 3.5 min on 16 vCPUs (AMD EPYC)."]}}